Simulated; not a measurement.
{"title": "Diffusion of N through IrO₂, as an interstitial", "series": ["Light impurities in IrO₂, between the sites", "N in conducting borides, oxides and phosphides, between the sites"], "method": "Plane-wave PAW DFT in VASP 6.6.1, in a neutral periodic cell of the ideal crystal, of fixed size, with no spin–orbit coupling. The supercells have no spin, though PBEsol tested the guest's main structures for a moment. The learned potentials PET-MAD-S 1.6 and PET-OMat-S 1.0 proposed structures and shaped the optimiser's steps, and give none of the values. r²SCAN relaxed them with quicker settings: a coarse 2×2×2 k-mesh, a smearing of 0.2 eV, a cutoff of 400 eV, and softer PAW datasets, some with fewer semicore shells. Those also gave the guest's force constants, by central differences with the host held still. Its final energies are single points at 500 eV, with the recommended or harder datasets, on a 5×5×5 mesh in the coarse mesh's density (Harris's energy), extrapolated from a smearing of 0.1 eV to none. For those each structure was given any symmetry that it had within 0.1 Å, and stretched to those datasets' lattice, which was relaxed at 800 eV. r²SCAN+rVV10, PBEsol and RPBE gave single points at those structures on the coarse mesh, stretched to each one's own lattice (for r²SCAN+rVV10 only to first order, by the pressure), and take r²SCAN's correction for the mesh and its force constants. Each relaxed its own gases and elements.", "search": "Between them the potentials found 82 forms and tried 355 paths. r²SCAN's runs on those that could matter numbered 50 for single points, 1 for relaxations and 2 for searches for saddles. Each new saddle that converged was followed down to its ends. Twenty random cases were searched again, harder and from another seed but with the same potentials. They gave no path that was over 0.02 eV (1%) lower. The guest may push out a host atom that stays near, but the crystal has no other defect. In a real film, grain boundaries are often much faster than the lattice.", "definitions": "A migration barrier is the highest saddle of the lowest path found on which the guest can travel without end in those directions, over its lowest form. Directions are on the conventional cell's three axes. The diffusivity is a lone interstitial's, from harmonic transition-state theory for each hop found, summed over the crystal's network of them. It counts only the guest's own vibrations, and leaves out the host's, tunnelling, recrossing, expansion, melting and changes of phase. The theory fails where a barrier is under a few kT, and an error of 0.1 eV is 0.75 decades at 400 °C. The activation energy and D₀ are those of the tangent to ln D against 1/kT. The permeability is the interstitials' steady flux times a film's thickness, with 1 bar of each named gas on one side and no guest on the other. It assumes a dilute solution, surfaces in equilibrium with the gases, and that no compound of the guest forms, so under a reactive gas it's only a coefficient, to be scaled down to the guest's real activity. A relaxation volume is the defect's swelling of the crystal at a fixed shape: the rise in the cell's pressure times its volume, over the bulk modulus for an even scaling of the perfect crystal. A free crystal's can differ much where the crystal is anisotropic or its atoms shift under pressure, and a small one even in sign. The strain energy is roughly what the even swelling would release, and hasn't been taken off.", "known_errors": "The main method was set against measurements of B, C, N or O in compounds: 1 of its activation energies was off by 8% (0.17 eV too high). That had too few cases for a verdict. Any other quantity here is unchecked. In tests, a still finer mesh moved barriers by up to 0.04 eV (3%) in eight cases, harder datasets at 600 eV by up to 0.01 eV (1%) in six, and a self-consistent density by as much in five. The fine mesh's own correction can be 0.2 eV (about 10%), so the path that the coarse one chose may not be quite the lowest. The cell's size wasn't tested. Relaxation volumes come from the coarse mesh, and were up to 12% off for five interstitials, and probably about 20% for copper's vacancy, though one doubtful test gave 50%. A hop that seemed to lie well under the highest had only one single point, which can miss its top.", "host": {"name": "IrO₂", "structure": "rutile", "space_group": "P4_2/mnm (136)", "r²SCAN lattice constants, Å": [4.505, 4.505, 3.177], "r²SCAN bulk modulus, under a uniform stretch with no relaxation, GPa": 307, "supercell": "144 sites, about 13 Å or more from their images", "formation energy, eV per atom": {"r²SCAN": -0.89, "r²SCAN+rVV10": -0.94, "PBEsol": -0.85, "RPBE": -0.58}, "r²SCAN mean Bader charges, e": {"Ir": 1.75, "O": -0.87}}, "traps": "In r²SCAN, the Ir vacancy binds this guest by 2.78 eV. That vacancy isn't a plain one: with the guest a host atom leaves its site. In r²SCAN, the O vacancy binds this guest by 5.71 eV. With vacancies in equilibrium, r²SCAN has at most about 10^-16 of the guests as interstitials at 400 °C. So a measured diffusivity would be that much lower, unless the guest moves faster with vacancies, which wasn't calculated. Such traps lower the effective diffusivity, but not the steady permeation by interstitials.", "values": {"migration barrier in all three dimensions, eV": {"static": {"r²SCAN": 2.4, "r²SCAN+rVV10": 2.38, "PBEsol": 2.36, "RPBE": 2.33}, "with zero-point energies": {"r²SCAN": 2.33, "r²SCAN+rVV10": 2.31, "PBEsol": 2.3, "RPBE": 2.26}}, "agreement": "r²SCAN, r²SCAN+rVV10, PBEsol and RPBE put the lowest static barrier from 2.33 to 2.40 eV, a spread of 3% of r²SCAN's value.", "diffusivity": {"log₁₀ D, with D in m²/s": {"100 °C": {"r²SCAN": -37.9, "r²SCAN+rVV10": -37.6, "PBEsol": -37.4, "RPBE": -36.9}, "400 °C": {"r²SCAN": -23.6, "r²SCAN+rVV10": -23.5, "PBEsol": -23.4, "RPBE": -23.1}, "800 °C": {"r²SCAN": -17.0, "r²SCAN+rVV10": -16.9, "PBEsol": -16.8, "RPBE": -16.7}}, "activation energy at 400 °C, eV": {"r²SCAN": 2.37, "r²SCAN+rVV10": 2.35, "PBEsol": 2.34, "RPBE": 2.3}, "log₁₀ D₀ at 400 °C, with D₀ in m²/s": {"r²SCAN": -5.9, "r²SCAN+rVV10": -5.9, "PBEsol": -5.9, "RPBE": -5.9}}, "log₁₀ of the permeability, in atoms m⁻¹ s⁻¹": {"under N₂": {"100 °C": {"r²SCAN": -68.7, "r²SCAN+rVV10": -66.3, "PBEsol": -62.8, "RPBE": -69.4}, "400 °C": {"r²SCAN": -29.9, "r²SCAN+rVV10": -28.6, "PBEsol": -26.6, "RPBE": -30.3}, "800 °C": {"r²SCAN": -11.8, "r²SCAN+rVV10": -11.0, "PBEsol": -9.8, "RPBE": -12.1}}, "under NH₃ and H₂": {"100 °C": {"r²SCAN": -72.0, "r²SCAN+rVV10": -69.7, "PBEsol": -69.4, "RPBE": -70.5}, "400 °C": {"r²SCAN": -29.1, "r²SCAN+rVV10": -27.9, "PBEsol": -27.7, "RPBE": -28.3}, "800 °C": {"r²SCAN": -9.1, "r²SCAN+rVV10": -8.3, "PBEsol": -8.2, "RPBE": -8.6}}}}, "the lowest form, in r²SCAN": {"form": "The guest is on a site of O, 0.12 Å from its centre. An atom of O (1.3 Å from the guest) lies off the sites, or shares one.", "guest's nearest atoms' distances, Å": {"O": [1.31]}, "guest's Bader charge, e": -0.27, "guest's Bader volume, Å³": 7.9, "quanta of the guest's vibrations, meV": [61, 89, 122], "relaxation volume, Å³": 5.7, "strain energy of the fixed cell, eV": 0.02, "atoms around the guest (x y z from it, Å)": "O -0.39 1.25 0.00; Ir -0.75 -0.87 1.60; Ir -0.75 -0.87 -1.60; Ir 1.53 1.55 0.00; O -1.60 -1.75 0.00; O -2.17 0.53 1.59; O -2.17 0.53 -1.59; O 0.65 -2.23 1.59; O 0.65 -2.23 -1.59; O 2.35 0.61 1.59; O 2.35 0.61 -1.59; O 0.78 2.50 1.64; O 0.78 2.50 -1.64; O 0.10 0.06 3.17; O 0.10 0.06 -3.17; O 2.87 -1.66 0.00; Ir -3.02 1.45 0.00; Ir 1.51 -3.08 0.00; O -1.77 3.01 0.00"}, "the highest saddle for travel in all three dimensions, in r²SCAN": {"on a hop in which": "the guest moves 2.32 Å", "form": "The guest lies 1.28 Å from the nearest site, which is one of O.", "guest's nearest atoms' distances, Å": {"O": [1.78, 1.82], "Ir": [1.95, 2.08]}, "guest's Bader charge, e": -0.25, "guest's Bader volume, Å³": 8.2, "quanta of the guest's vibrations across the path, meV": [63, 78], "relaxation volume, Å³": 5.3, "strain energy of the fixed cell, eV": 0.02, "atoms around the guest (x y z from it, Å)": "O 1.27 -0.82 0.95; O -1.43 -0.70 -0.88; Ir 0.36 -1.76 -0.74; Ir -1.83 0.48 0.88; O -0.57 2.06 0.91; O 1.86 1.50 -0.72; O -1.02 -0.39 2.51; O 1.24 -0.85 -2.32; O -0.46 -2.63 0.89; Ir 2.68 0.59 0.89; Ir 0.38 2.81 -0.71; O -0.48 1.89 -2.29; Ir -1.93 0.52 -2.34; Ir 0.39 -1.75 2.50; O -2.72 1.38 -0.71; O 1.78 1.43 2.46"}, "path": {"about": "These hops can be repeated without end, with any steps between forms that differ by under 0.35 Å, which are taken to have no barrier and aren't listed. Energies here are r²SCAN's with the quicker settings, which can be 0.1 eV or more off, over form A, which is the lowest. A form with no energy wasn't fully relaxed in DFT, and its shape may be a learned potential's.", "forms": {"A": {"energy, eV": 0.0, "form": "The guest is on a site of O, 0.12 Å from its centre. An atom of O (1.3 Å from the guest) lies off the sites, or shares one.", "guest's nearest atoms' distances, Å": {"O": [1.31]}}, "B": {"energy, eV": null, "form": "The guest is on a site of O, 0.47 Å from its centre. An atom of O (1.3 Å from the guest) lies off the sites, or shares one.", "guest's nearest atoms' distances, Å": {"O": [1.26]}}, "C": {"energy, eV": null, "form": "The guest is on a site of O, 0.32 Å from its centre. An atom of O (1.4 Å from the guest) lies off the sites, or shares one.", "guest's nearest atoms' distances, Å": {"O": [1.36]}}}, "hops": [{"from": "A", "to": "B", "top, eV": null, "note": "No saddle was shown to join these forms. The path is a learned potential's or a straight one, which DFT checked only by single points."}, {"from": "B", "to": "C", "top, eV": null, "note": "No saddle was shown to join these forms. The path is a learned potential's or a straight one, which DFT checked only by single points."}, {"from": "C", "to": "C", "in which": "the guest moves 2.32 Å", "top, eV": 2.34}, {"from": "C", "to": "B", "top, eV": null, "note": "No saddle was shown to join these forms. The path is a learned potential's or a straight one, which DFT checked only by single points."}, {"from": "B", "to": "A", "top, eV": null, "note": "No saddle was shown to join these forms. The path is a learned potential's or a straight one, which DFT checked only by single points."}]}, "run_times": ["a perfect crystal, relaxed in r²SCAN in VASP, 3 runs (1 to 6 atoms): 86 to 685 s each on 32 vCPUs (AMD EPYC, Intel Xeon).", "a perfect crystal, relaxed in PBEsol in VASP, 2 runs (1 to 6 atoms): 42 to 514 s each on 32 vCPUs (AMD EPYC).", "a perfect crystal, relaxed in RPBE in VASP, 2 runs (1 to 6 atoms): 52 to 470 s each on 32 vCPUs (AMD EPYC).", "a perfect crystal, relaxed in r²SCAN+rVV10 in VASP, 2 runs (1 to 6 atoms): 92 to 683 s each on 32 vCPUs (AMD EPYC).", "a reference gas, relaxed in r²SCAN in VASP, with its vibrations, 4 runs (2 to 4 atoms): 197 to 542 s each on 16 vCPUs (AMD EPYC).", "a reference gas, relaxed in PBEsol in VASP, with its vibrations, 4 runs (2 to 4 atoms): 131 to 297 s each on 16 vCPUs (AMD EPYC).", "a reference gas, relaxed in RPBE in VASP, with its vibrations, 4 runs (2 to 4 atoms): 90 to 297 s each on 16 vCPUs (AMD EPYC).", "a reference gas, relaxed in r²SCAN+rVV10 in VASP, with its vibrations, 4 runs (2 to 4 atoms): 550 to 1,448 s each on 16 vCPUs (AMD EPYC).", "single points in r²SCAN and r²SCAN+rVV10 in VASP, with Bader charges by critic2, and r²SCAN's levels on the fine mesh, 3 runs (144 to 145 atoms): 8,943 to 10,261 s each on 32 vCPUs (AMD EPYC).", "a PBEsol single point in VASP, on the coarse mesh, 3 runs (144 to 145 atoms): 1,073 to 1,275 s each on 16 vCPUs (AMD EPYC).", "a RPBE single point in VASP, on the coarse mesh, 3 runs (144 to 145 atoms): 1,182 to 1,484 s each on 16 vCPUs (AMD EPYC).", "a search for forms and paths with the learned potential PET-MAD-S 1.6, which only proposes structures (145 atoms): 12,359 s on 8 vCPUs (Intel Xeon).", "a search for forms and paths with the learned potential PET-OMat-S 1.0, which only proposes structures (145 atoms): 5,689 s on 8 vCPUs (Intel Xeon).", "the choice of the next runs, with any further paths from the learned potential PET-MAD-S 1.6, 6 runs: 3 to 5 s each on 4 vCPUs (AMD EPYC, Intel Xeon).", "a r²SCAN single point in VASP, to screen a proposed structure, 50 runs (145 atoms): 806 to 4,331 s each on 16 vCPUs (AMD EPYC, Intel Xeon).", "a r²SCAN relaxation in VASP, with the guest's force constants (145 atoms): 3,672 s on 32 vCPUs (AMD EPYC).", "a r²SCAN search for a saddle in VASP, with the guest's force constants and a descent to its ends, 2 runs (145 atoms): 2,662 to 12,997 s each on 32 vCPUs (AMD EPYC).", "PBEsol single points in VASP, with and without spin, 2 runs (145 atoms): 2,414 to 2,522 s each on 16 vCPUs (AMD EPYC, Intel Xeon)."]}